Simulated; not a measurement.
{"formula": "KCu2F5", "space_group": "Imma", "property": "Bader charges", "method": {"name": "r²SCAN+U (U = 3 eV on Cu), with Bader's analysis of the density", "program": "our DFT code", "known_error": "In our tests on over 100 crystals, our DFT code's and VASP's mean charges of an element differed by 0.01 e in the median, and by about 0.3 e at most, in perchlorates, where our DFT code's match a calculation with all the electrons."}, "notes": ["Sites are numbered by element in the order of the structure's list, and are given only where an element's atoms differ by 0.05 e or more.", "A Bader charge is not an oxidation state: in a salt it's usually smaller, and in an alloy it also counts how the atoms share the space.", "Our own script averages the atoms' charges, and gives any maximum of the density on a bond between two like atoms of a non-metal or metalloid to those atoms.", "The remaining notes are on the crystal's structure and ground state.", "In our tests on five chlorides and bromides, the gap in r²SCAN with a U was up to 1.5 eV too narrow. We have tested no fluoride, whose gap may be several eV too narrow.", "r²SCAN+U can choose the wrong magnetic order, or give one to a crystal that really has none."], "caution": "The crystal's structure or ground state is in some doubt; see the notes after the results.", "values": {"mean_charges_e": {"K": 0.92, "Cu": 1.4, "F": -0.74}, "charges_of_unlike_sites_e": {"Cu1": 1.47, "Cu2": 1.33}, "mean_basin_volumes_Å3": {"K": 19.5, "Cu": 9.9, "F": 14.2}}, "structure": {"cell": {"a": 6.082, "b": 7.065, "c": 10.532}, "sites": [["K", "4e", 0, 0.25, 0.581], ["Cu", "4a", 0, 0, 0], ["Cu", "4c", 0.25, 0.25, 0.25], ["F", "4e", 0, 0.25, 0.9326], ["F", "16j", 0.2549, 0.0644, 0.1235]], "relaxed_in": "r²SCAN+U (U = 3 eV on Cu)", "starting_structure": "a calculated one, made by putting other elements into a structure from the Materials Project or the Crystallography Open Database and relaxing it with the learned potential PET-OMat"}, "ground_state": {"method": "r²SCAN+U", "program": "our DFT code", "energy_above_hull_meV_per_atom": 48, "magnetic_order": "antiferromagnetic"}, "notes_on_the_results": {"notes": ["The basins leave out 2% of the cell, where the density is under 0.001 electrons per bohr³.", "The remaining notes are on the crystal's structure and ground state.", "In rougher runs, whose k-points may differ, another magnetic order lies only 1.4 meV per Cu above the one that is given, and has a gap in r²SCAN+U that is about 0.4 eV narrower."]}, "run_times": {"this_property": ["Our DFT code, r²SCAN+U single point with Bader charges (16 atoms, 192 k-points, spin-polarised): 51 s on 16 vCPUs (Intel Xeon)."]}}